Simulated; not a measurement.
{"formula": "ZnNi2O3(O2)", "space_group": "Pmmn", "property": "magnetic ground state among collinear orders", "method": {"name": "r²SCAN+U+rVV10 (U = 2.4 eV on Ni)", "program": "dft", "known_error": "On oxides and halides with a U in our tests, it told rightly whether a magnet has a net moment or is an antiferromagnet in 158 of 184, missed measured ordered moments by 0.3 μB on average, and gave an order to 10 of 11 that really have none. Its competing phases and elements may have used one too. Put on one zero, their energies agreed within 0.13 meV per atom in nine of ten, but about one magnetic run in fifty ended in another state."}, "notes": ["The moments are spins alone, and a site's is that within a sphere whose radius is about 0.4 of its atom's shortest bond.", "A label such as O1 counts that element's sites, in the structure's order."], "caution": "Some of these results are doubtful; see the notes after them.", "values": {"magnetic_order": "antiferromagnetic", "kind_of_order_is_decided_in_this_method": false, "net_moment_μB_per_formula_unit": 0.0, "site_moments_μB": {"Ni": [1.38, -1.38], "O1": [0.05, -0.05], "O2": [0.04, -0.04], "O3": [0.4, -0.4]}, "list_of_orders": [{"order": "the ground state's order (spins opposed in none of the Ni–Ni pairs at 2.79 Å, none at 3.78 Å and 1/3 at 5.57 Å)", "energy_meV_per_magnetic_atom": -0.5}, {"order": "parallel spins", "energy_meV_per_magnetic_atom": 0}, {"order": "spins opposed in all of the Ni–Ni pairs at 2.79 Å, none at 3.78 Å and 2/3 at 5.57 Å", "energy_meV_per_magnetic_atom": 5.6}, {"order": "spins opposed in all of the Ni–Ni pairs at 2.79 Å, none at 3.78 Å and all at 5.57 Å", "energy_meV_per_magnetic_atom": 7.1}, {"order": "spins opposed in half of the Ni–Ni pairs at 2.79 Å, all at 3.78 Å and 1/3 at 5.57 Å", "energy_meV_per_magnetic_atom": 103}]}, "structure": {"origin_choice": 2, "cell": {"a": 3.778, "b": 10.46, "c": 5.573}, "sites": [["Zn", "2a", 0.25, 0.25, 0.2717], ["Ni", "4e", 0.25, 0.5974, 0.9827], ["O", "2b", 0.25, 0.75, 0.788], ["O", "4e", 0.25, 0.0793, 0.0831], ["O", "4e", 0.25, 0.6869, 0.2949]], "relaxed_in": "r²SCAN+U+rVV10 (U = 2.4 eV on Ni)", "starting_structure": "a calculated one from the Alexandria database"}, "ground_state": {"method": "r²SCAN+U+rVV10", "program": "dft", "energy_above_hull_meV_per_atom": 325}, "notes_on_the_results": {"notes": ["By their coarse meshes of k-points, the list's energies can be several meV off.", "The magnetic order is undecided, since the lowest states are too close to rank with confidence. One of them has a net moment of 4.0 μB per formula unit, and the values are for another. Spins are parallel out to 4.95 Å, and opposed in 1/3 of the Ni–Ni pairs at 5.57 Å and in none at 6.03 Å. The spins form alternating (001) layers, 5.6 Å apart. The pairs that O bridges at over 140° are Ni–O–Ni at 3.78 Å (155°), all parallel.", "This is the lowest state found from 18 collinear starts. The list's distances and energies, per Ni, are from rougher runs with fewer k-points, on the structure relaxed from parallel spins. With the two compared states relaxed and with the full k-points, this state lies 0.4 meV per Ni below parallel spins. The list leaves out further states, from +19.2 up.", "The electrons with a U may settle in several states, and this is the lowest that a search found in this cell.", "The crystal's O₂ or O₃ groups have unpaired electrons, which r²SCAN+U+rVV10 spreads into a band. The superoxides of K, Rb and Cs are really insulators (Kováčik et al., 2012, arXiv:1206.1423), and this crystal may well be one too."]}}